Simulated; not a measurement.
{"formula": "Rb4CrNp3S8", "space_group": "R-3m", "property": "plasma frequency and Fermi velocity", "method": {"name": "r²SCAN+rVV10", "program": "The DFT code and BoltzTraP2 26.3.1", "known_error": "In our tests on 28 metals, its plasma frequencies missed the measured ones by 13% in the median and were mostly too high, most of all in the magnets Fe and FeSn, at 1.7 and 2.6 times the measured."}, "notes": ["BoltzTraP2 interpolated the bands from 165 irreducible k-points. The sums over the Fermi surface are at 300 K, without spin–orbit coupling. The plasma frequency is Drude's, unscreened. All electrons are taken to have one mean free path λ, which isn't calculated. Correlations that make electrons heavier are left out.", "In reality an actinide's 5f bands are much changed by spin–orbit coupling and by correlation, which are left out, so these figures are only a rough guide wherever those bands reach the Fermi level.", "These are the figures of the magnetic order that is given, and can change much with that order.", "The remaining notes are on the crystal's structure and ground state.", "A partly filled 5f shell has several states in r²SCAN, and a calculation can end in one that is up to 0.1 eV per atom above the lowest, with another gap and another ranking of the magnetic orders.", "The ground state's moments on neptunium are the spins alone, without the orbital moments that spin–orbit coupling brings. The real moments on neptunium, and their order, may be quite different, or they may vanish.", "r²SCAN puts the filled 5f levels of neptunium too high and the empty ones too low, which can close a gap, and then makes its magnetic order unreliable.", "r²SCAN+rVV10 can give a metal moments that are too large, or that the real one lacks, and can choose the wrong order."], "caution": "Some of these results are doubtful; see the notes after them.", "structure": {"cell": {"a": 8.061, "c": 22.874}, "sites": [["Rb", "3a", 0, 0, 0], ["Rb", "9e", 0.5, 0, 0], ["Cr", "3b", 0, 0, 0.5], ["Np", "9d", 0.5, 0, 0.5], ["S", "6c", 0, 0, 0.2339], ["S", "18h", 0.1566, 0.8434, 0.563]], "relaxed_in": "r²SCAN+rVV10", "starting_structure": "a calculated one from the Alexandria database"}, "values": {"plasma_frequency_eV": 0.25, "rms_fermi_velocity_1e5_m_per_s": 0.9, "resistivity_times_mean_free_path_1e-16_ohm_m2": 807, "lowest_plasma_frequency_eV": 0.12, "highest_plasma_frequency_eV": 0.29, "resistivity_times_mean_free_path_along_best_axis_1e-16_ohm_m2": 618, "resistivity_times_mean_free_path_along_worst_axis_1e-16_ohm_m2": null, "spin_polarisation_of_current_percent": 100}, "ground_state": {"method": "r²SCAN+rVV10", "program": "dft", "energy_above_hull_meV_per_atom": 50, "magnetic_order": "ferromagnetic", "kind_of_order_is_decided_in_this_method": false}, "notes_on_the_results": {"notes": ["The plasma frequency is 0.29 eV in the ab plane and 0.12 along c, with a root mean square of 0.25.", "The resistivity times λ is 618 × 10⁻¹⁶ Ω m² in the ab plane and 2100 along c, with a harmonic mean of 807. A product of over 999 isn't given as a value, since it is only rough, and the k-mesh's noise can make it far too low.", "The mean plasma frequency is 0.25 eV for the majority spin and 0.00 eV for the minority spin, which add in squares. In these sums the two spins have 0.08 and 0.00 states per eV and atom. With one relaxation time, the current's spin polarisation is 100%, in favour of the majority spin.", "A plasma frequency under 0.2 eV may be mostly the k-mesh's noise.", "In this method it has few carriers, whose number rests on a slight overlap of the bands, so these figures are only rough.", "The remaining notes are on the crystal's structure and ground state.", "The magnetic order is undecided, since the lowest states are too close to rank with confidence.", "The Cr ions lie on a symmetry axis and, by a rough count from the net moment, may have their d level partly filled, and no run started from a Jahn–Teller distortion that alternates from ion to ion. So r²SCAN+rVV10 could have missed a gap that needs such a distortion, or an order of the orbitals or charges.", "The ground state's bands, in r²SCAN+rVV10, touch or overlap only slightly, and that functional can close a real gap.", "A further run with spin–orbit coupling ended with markedly other moments than the ground state's, which may or may not be the coupling's doing."]}, "run_times": {"this_property": ["r²SCAN+rVV10 single point with band energies, 5 runs (16 atoms, 784 k-points, spin-polarised): from 3.1 min (bands at 165 k-points) to 8.5 min (bands at 320 k-points) on 16 vCPUs, summing to 30 min.", "BoltzTraP2, band interpolation and Boltzmann transport, 3 runs (16 atoms, 8 bands): from 3 s (28 irreducible k-points) to 4 s (165 irreducible k-points) on 4 vCPUs (AMD EPYC), summing to 10 s.", "Together these used 8.0 vCPU-hours."]}}